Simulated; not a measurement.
{"formula": "CaScAu2Ga2", "space_group": "P-3m1", "property": "optical response and colour of a metal", "method": {"name": "r²SCAN", "program": "dft", "known_error": "In our tests on 21 metals, its reflectance near 633 nm missed the measured one by 4 percentage points in the median, but by 19 to 28 in copper, TiN and AuAl₂, and in an earlier test by 38 in VN."}, "notes": ["The spectrum is that of independent particles, without local fields or spin–orbit coupling. The free electrons' damping isn't calculated, but taken as 0.1 eV. The transitions between bands are smeared by 0.1 eV, and their lifetimes, which would smooth peaks and dips, are left out.", "A reflectance is a flat surface's at normal incidence, and the colour is that of its mirror reflection in daylight. They and ε are means over polarisations. The film is free-standing and has that mean ε, and the sunlight is AM1.5G. The sphere is far smaller than the wavelength, and a value for a range is a mean over photon energy. The dip is the lowest clear local minimum from 390 to 750 nm, and its place is only rough.", "r²SCAN puts the filled d bands of Au too high, so any transitions from them begin too low, in a true metal by some tenths of an eV.", "The lowest plasmon is taken as the first energy at which ε₁ rises through zero with an ε₂ under 2, or under 5 if that zero is sharp. The strongest peak of energy loss can lie far higher. Over 8 eV ε₁ often grazes zero, so the plasmon can be many eV wide, and another zero could have counted. Its energy hasn't been tested against measurement."], "values": {"unscreened_plasma_energy_of_free_electrons_eV": 4.72, "least_unscreened_plasma_energy_over_polarisations_eV": 4.37, "polarisation_of_plasmon_and_onset": "across c", "lowest_plasmon_eV": 12.62, "interband_onset_eV": null, "reflectance_percent": {"450 nm": 43, "550 nm": 51, "633 nm": 51, "650 nm": 50}, "permittivity_at_633_nm": {"ε1": 3.1, "ε2": 20}, "dip_in_reflectance": {"wavelength_nm": 440, "reflectance_percent": 42}, "interband_ε2": {"0.5 eV": 17, "0.75 eV": 17, "1 eV": 15, "1.25 eV": 11, "1.5 eV": 15, "2 eV": 19, "3 eV": 14, "5 eV": 8.4}, "colour_CIELAB": {"L*": 76, "a*": -1, "b*": 6, "C*": 6}, "sunlight_absorbed_by_an_opaque_piece_percent": 48, "daylight_through_a_10_nm_film_percent": 27, "width_of_hyperbolic_range_eV": 0.0, "absorption_of_a_small_sphere_in_water_um2_per_um3": {"400 to 700 nm": 16, "700 to 1350 nm": 7.6}, "mean_interband_ε2_from_800_to_2500_nm": 15}, "structure": {"cell": {"a": 4.47, "c": 6.997}, "sites": [["Ca", "1a", 0, 0, 0], ["Sc", "1b", 0, 0, 0.5], ["Au", "2d", "1/3", "2/3", 0.2937], ["Ga", "2d", "1/3", "2/3", 0.7094]], "relaxed_in": "r²SCAN", "starting_structure": "a calculated one from the Alexandria database"}, "ground_state": {"method": "r²SCAN", "program": "dft", "energy_above_hull_meV_per_atom": 0, "magnetic_order": "none"}, "notes_on_the_results": {"notes": ["The free electrons' plasma energy is 4.72 eV (4.9 across c and 4.4 along c). The plasmon is given for light polarised across c, where the crystal conducts best. That polarisation's ε₁ first rises through zero at 1.36 eV, but with an ε₂ of 13 that is too damped to count as a plasmon. The lowest zero that is sharp, or has little loss, is the plasmon at 12.62 eV.", "Up to 8 eV, the mean ε₂ of the transitions between bands has local peaks of 18 at 0.6 eV, 19 at 2.0 eV, 14 at 3.0 eV and 9.0 at 5.4 eV. For light polarised across c, the ε₂ of the transitions between bands is already over 1 at 0.3 eV, the lowest energy that is looked at, so no onset is given. A clear window, in which it stays under 1 just above the plasmon, is looked for only where the plasmon lies under 5 eV.", "At 633 nm, depending on the polarisation, it reflects 52% across c and 49% along c, a contrast of 4 points by the unrounded values.", "Between 0.5 and 5 eV, a small sphere of it in water absorbs with its most prominent peak at 3.64 eV, where its cross-section for each volume is 54 μm² per μm³ and ε is −2.0 + 6.6i for the polarisation that absorbs most. The sphere's plasmon needs ε₁ near −3.5 and a small ε₂.", "From 4.92 eV to 5.31 eV, ε₁ is negative for one polarisation and positive for another, and that is the widest of several such stretches. But to count as hyperbolic it has to be larger in size than ε₂ in both, and no such range is 0.05 eV wide. Within that stretch it comes nearest at 5.23 eV, where ε is −0.43 + 9.2i across c and 0.37 + 7.4i along c."]}, "run_times": {"this_property": ["r²SCAN single point with independent-particle optics (6 atoms, 700 k-points, 90 bands, k·p interpolation between the k-points): 47 s on 4 vCPUs (AMD EPYC)."]}}